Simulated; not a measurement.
{"formula": "SrIr2InSn", "space_group": "P4/nmm", "property": "orbital make-up of the electronic states", "method": {"name": "r²SCAN, with Löwdin's projections of the states", "program": "our DFT code", "known_error": "In our tests on 61 crystals, our DFT code and VASP agreed within 0.05 eV on a centre and 1 point on a share nine times in ten, but another choice of orbitals often changes a share by 10 to 60% of itself, and typically moves a centre by 0.1 eV, or by 0.3 for an early metal's d and 0.7 for a metal's p."}, "notes": ["Our DFT code projects the states on free atoms' orbitals, made orthogonal by Löwdin's method, and our own script averages over energy, so counts and shares are approximate.", "A shell's centre is the mean energy of the middle 80% of its filled states, over all its element's atoms, and its marks are the means around their 10% and 90% points. Its count includes its share of the bonds, so a formally empty shell has one too.", "Energies are from the Fermi level, and states are counted down to −12 eV, or −17 for In 5s, In 5p, Sn 5s and Sn 5p. A shell may have gaps between its marks, so its centre is a mean and needn't be a level. Weight in a distant band can pull a mark far out, and the centre too.", "Densities of states are of both spins, and are converged to about 5%, except beside narrow peaks and in dips. Those at the Fermi level are averaged over about 0.1 eV, so beside a steep edge they take in its tail.", "The rest of the states lies in shells that aren't named, such as most elements' outer s, or in no orbital, as between the atoms. Most metals' empty p shells aren't projected on, so their neighbours' counts and shares take in part of that weight.", "The empty d shell of Sr is projected on for the shares, and not for the counts.", "The d shell of Sr is wide enough to take in part of the neighbours' states, so its weight at the Fermi level can be too high.", "These states are calculated without spin–orbit coupling, which would split In 5p, Ir 5d and Sn 5p."], "structure": {"origin_choice": 2, "cell": {"a": 4.456, "c": 11.173}, "sites": [["Sr", "2c", 0.25, 0.25, 0.2453], ["Ir", "2a", 0.75, 0.25, 0], ["Ir", "2c", 0.25, 0.25, 0.6392], ["In", "2b", 0.75, 0.25, 0.5], ["Sn", "2c", 0.25, 0.25, 0.8741]], "relaxed_in": "r²SCAN", "starting_structure": "a calculated one from the Open Quantum Materials Database"}, "values": {"filled_shells": {"Ir 5d": {"electrons_per_atom": 8.3, "centre_eV": -2.33, "lower_mark_eV": -4.2, "upper_mark_eV": -1.2}, "In 5s": {"electrons_per_atom": 1.2, "centre_eV": -5.98, "lower_mark_eV": -8.4, "upper_mark_eV": -2.1}, "In 5p": {"electrons_per_atom": 2.1, "centre_eV": -3.42, "lower_mark_eV": -7.0, "upper_mark_eV": -0.8}, "Sn 5s": {"electrons_per_atom": 1.4, "centre_eV": -8.19, "lower_mark_eV": -9.4, "upper_mark_eV": -3.6}, "Sn 5p": {"electrons_per_atom": 2.9, "centre_eV": -3.5, "lower_mark_eV": -5.2, "upper_mark_eV": -1.0}}, "states_at_the_fermi_level_per_eV_per_atom": 0.39, "mean_states_per_eV_per_atom_in_ranges_from_the_fermi_level": {"−1.5 to 0 eV": 0.56, "−0.3 to 0 eV": 0.37, "0 to 0.3 eV": 0.43, "0 to 1.5 eV": 0.51}, "shares_at_the_fermi_level_percent": {"Ir 5d": 38, "In 5p": 18, "Sr 4d": 16, "Sn 5p": 12, "In 5s": 3, "Sn 5s": 3, "the rest": 10}, "states_at_the_fermi_level_per_eV_per_atom_of_its_element": {"Sr 4d": 0.3, "Ir 5d": 0.37, "In 5s": 0.068, "In 5p": 0.34, "Sn 5s": 0.062, "Sn 5p": 0.22}}, "ground_state": {"method": "r²SCAN", "program": "our DFT code", "energy_above_hull_meV_per_atom": 0, "magnetic_order": "none"}, "notes_on_the_results": {"notes": ["Within 1.5 eV of the Fermi level the density of states, per eV and atom and averaged over about 0.1 eV, is highest (1.35) at the lower end of that range. Within 1.5 eV of the Fermi level it is lowest (0.34) at −0.55 eV."]}, "run_times": {"this_property": ["Our DFT code, r²SCAN single point with density of states, 2 runs (10 atoms, 256 k-points, 1,350-point k-mesh for the density of states): 17 to 18 s each on 16 vCPUs (AMD EPYC).", "Of these, the runs added for the analysis of the shells (methods run: r²SCAN) used 4.8 vCPU-minutes.", "Of these, the runs added for the analysis of the Fermi level (methods run: r²SCAN) used 4.5 vCPU-minutes.", "A calculation may also rest on runs that weren't added for it."]}}